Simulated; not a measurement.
{"formula": "CsRb2OCl", "space_group": "Amm2", "property": "band gap", "method": {"name": "HSE06, without phonons or spin–orbit coupling, but for the values that name the coupling", "program": "dft", "known_error": "In our tests on 150 semiconductors to which it gave 1 to 4 eV, HSE06 missed the measured gap by 0.3 eV on average, and was up to about 1 eV too narrow in ionic ones."}, "notes": ["HSE06's band edges were sought on its k-mesh, at points where the ground state's bands lie at or near their edges, and where its own levels pointed to a narrower gap. So a place that symmetry doesn't fix is usually taken from those bands, and is only rough.", "Coordinates of k are in the reciprocal axes of the conventional cell."], "values": {"band_gap_eV": 1.8, "gap_type": "indirect, but nearly direct", "valence_top_at": "near k = (0, 0.46, 0)", "conduction_bottom_at": "Γ", "least_direct_gap_eV": 1.81, "least_direct_gap_at": "Γ", "band_gap_with_spin_orbit_eV": 1.79}, "structure": {"cell": {"a": 5.51, "b": 10.499, "c": 11.09}, "sites": [["Cs", "4d", 0, 0.1862, 0], ["Rb", "2a", 0, 0, 0.2919], ["Rb", "2a", 0, 0, 0.6577], ["Rb", "4e", 0.5, 0.2455, 0.2612], ["O", "4d", 0, 0.2369, 0.7526], ["Cl", "2b", 0.5, 0, 0.0688], ["Cl", "2b", 0.5, 0, 0.4803]], "relaxed_in": "r²SCAN+rVV10", "starting_structure": "a calculated one, made by putting other elements into a structure from the Materials Project or the Crystallography Open Database and relaxing it with the learned potential PET-OMat"}, "ground_state": {"method": "r²SCAN+rVV10", "program": "dft", "energy_above_hull_meV_per_atom": 51, "band_gap_eV": 0.91, "magnetic_order": "none"}, "notes_on_the_results": {"notes": ["At their nearest, the two edges' k-points lie 0.28 Å⁻¹ apart.", "The gap with spin–orbit coupling is HSE06's, less the 0.01 eV that the coupling takes from the gap in r²SCAN on this structure."]}, "run_times": {"this_property": ["HSE06 single point with band energies (10 atoms, 54 k-points, bands at 5 k-points): 24 s on 16 vCPUs (Intel Xeon).", "r²SCAN single point, 2 runs (10 atoms): 16 s (32 k-points) and 31 s (128 k-points) on 4 vCPUs (Intel Xeon).", "r²SCAN single point with band energies, 2 runs (10 atoms, 32 k-points): 20 s (bands at 15 k-points) and 36 s (bands at 53 k-points) on 4 vCPUs (Intel Xeon).", "r²SCAN+SOC single point with band energies (10 atoms, 32 k-points, with a search for the band edges over many further k-points): 69 s on 16 vCPUs (Intel Xeon).", "Together these used 32 vCPU-minutes.", "Of these, the runs added for a study of the band edges with spin–orbit coupling (methods run: r²SCAN, r²SCAN+SOC) used 25 vCPU-minutes.", "A calculation may also rest on runs that weren't added for it."]}}